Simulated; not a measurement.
{"formula": "Mg3ZrTi2N6", "space_group": "C2/m", "property": "point defect", "of": {"defect": "N vacancy", "site": ["N", "8j", 0.2505, 0.1723, 0.2684]}, "method": {"name": "HSE06 supercell at one k-point, with the atoms held where r²SCAN left them after a search in PBEsol, and corrected for its size", "program": "VASP 6.6.1, with our DFT code for the band gap and the permittivities, and pydefect 0.10.1 for the correction", "known_error": "Seven anion vacancies' levels were 0.5 eV from measured ones on average."}, "notes": ["Charges from +3 to +1 were calculated, in a supercell of 96 atoms whose images lie 10.7 Å apart. There, at one mean-value k-point, away from Γ, VASP relaxed six defect structures with PBEsol, and then, with r²SCAN, the best at each charge that the defect held. A relaxation stops, often at its first step in the second functional, once it is predicted to gain under 4 meV more in the first or 8 meV in the second, and that gain is counted. One that runs out of steps may have up to 50 meV left. The size correction (after Kumagai and Oba) uses a static permittivity taken as 26 to over 200 by axis. In our DFT code's perturbation theory with r²SCAN a polar vibration is imaginary, at 46i cm⁻¹, so the crystal has no static permittivity of its own, and that vibration is taken as real and very soft. Of two sites it is on the one that is lowest at a charge of +3, by 0.08 eV in PBEsol. Its other charges were started only there, and on another site its levels may differ.", "A shallow level's depth isn't the hybrid's own, since the model takes its mass and permittivity from the study in r²SCAN."], "caution": "Some of these results are doubtful; see the notes after them.", "structure": {"cell": {"a": 5.337, "b": 9.25, "c": 5.338, "beta": 109.42}, "sites": [["Mg", "2a", 0, 0, 0], ["Mg", "4g", 0, 0.3308, 0], ["Zr", "2d", 0, 0.5, 0.5], ["Ti", "4h", 0, 0.1667, 0.5], ["N", "4i", 0.2332, 0, 0.7341], ["N", "8j", 0.2505, 0.1723, 0.2684]], "relaxed_in": "r²SCAN", "starting_structure": "a calculated one from the Alexandria database"}, "values": {"host_band_gap_eV": 1.51, "stable_charges": [3, 2, 1, 0], "further_charges_may_be_stable": true, "transition_levels": [{"charges": "+3/+2", "above_valence_band_eV": 1.0, "below_conduction_band_eV": 0.51}, {"charges": "+2/+1", "above_valence_band_eV": 1.43, "below_conduction_band_eV": 0.08}, {"charges": "+1/0", "above_valence_band_eV": 1.51, "below_conduction_band_eV": 0.0, "kind": "shallow donor"}]}, "ground_state": {"method": "r²SCAN", "program": "our DFT code", "energy_above_hull_meV_per_atom": 27, "magnetic_order": "none"}, "notes_on_the_results": {"notes": ["By its imaginary polar vibration the perfect crystal would distort at 0 K, and these numbers are for the undistorted form.", "VASP then ran HSE06 on three of the defect's structures and on the perfect cell, with the atoms held. Those are the states that were stable in r²SCAN or might become so, and the hybrid hasn't tested any other charge. The valence-band top is the perfect cell's highest level, moved by r²SCAN's step from its k-point to the true top, and the gap of 1.5 eV is HSE06's by our DFT code.", "As the Fermi level rises through the gap, the defect's charge goes from +3 to +2, then +1, then 0. (+3/+2) lies 1.00 eV above the valence-band top and 0.51 eV below the conduction-band bottom. (+2/+1) lies 1.43 eV above the valence-band top and 0.08 eV below the conduction-band bottom. (+1/0) is shallow: no supercell had that charge, and a hydrogen-like model with a calculated band mass of 0.45 free-electron masses binds it by under 0.01 eV. No negative state was found to be stable in the gap.", "Counting from the valence-band top, the study from r²SCAN's energies, in the same gap, has (+3/+2) at 0.96 eV; (+2/+1) at 1.45 eV; (+1/0) shallow, under 0.01 eV from the conduction-band bottom by a hydrogen-like model. Not all of that study's levels are settled.", "At a charge of +3, its 2 nearest Ti (at first 2.10 Å away) move about 0.25 Å outwards, its 3 nearest Mg (at first 2.17 to 2.26 Å away) move about 0.2 Å outwards, and its nearest Zr (at first 2.18 Å away) moves about 0.15 Å outwards. At a charge of +2, with one unpaired electron and 44% of the atoms' spin on two Ti and one Zr, its 2 nearest Ti (at first 2.10 Å away) move about 0.2 Å outwards, its 3 nearest Mg (at first 2.17 to 2.26 Å away) move about 0.1 Å outwards, and its nearest Zr (at first 2.18 Å away) moves about 0.1 Å outwards. At a charge of +1, its 2 nearest Ti (at first 2.10 Å away) move about 0.15 Å outwards, its 3 nearest Mg (at first 2.17 to 2.26 Å away) move about 0.05 Å outwards, and its nearest Zr (at first 2.18 Å away) moves about 0.1 Å outwards.", "No run was made at a charge of 0, so a deeper state there isn't ruled out. No run was made at a negative charge, since the search stops where PBEsol shows no level of the defect's own for more electrons, so such a state isn't ruled out.", "The remaining notes are on the crystal's structure and ground state.", "At its size, the gap in r²SCAN is typically 20 to 40% too narrow, by our tests, and can be under half the real one."]}, "run_times": {"this_property": ["Our DFT code, r²SCAN single point (12 atoms, 80 k-points): 8 s on 4 vCPUs (Intel Xeon).", "Our DFT code, HSE06 single point with band energies (12 atoms, 5×5×5 k-mesh, bands at 2 k-points): 55 s on 16 vCPUs (Intel Xeon).", "Our DFT code, r²SCAN single point with band energies (12 atoms, 180 k-points, bands at 4 k-points): 11 s on 4 vCPUs (Intel Xeon).", "Our DFT code, r²SCAN DFPT Γ-point phonons, permittivity and Born charges with their ground state (12 atoms, 5×5×5 k-mesh, further k-points of its own for the field's response): 49 s on 16 vCPUs (Intel Xeon).", "pydefect, finite-size charge corrections, 12 runs: 2 to 4 s each on 4 vCPUs, summing to 40 s.", "Its runs, timed or not, include those on the perfect crystal, and the semilocal search for the defect's structures."]}}